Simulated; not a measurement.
{"formula": "CuCd2InS4", "space_group": "I-42m", "property": "surface energy and band edges", "of": {"face": "(0 0 1)", "termination": "half a plane of Cd, with 2 S at 1.55 Å beneath it as cut"}, "method": {"name": "r²SCAN on a slab, with HSE06 for the band edges that are marked so", "program": "dft", "known_error": "In our tests on ten faces, ionisation energies were on average 0.4 eV off in HSE06 and 0.8 in r²SCAN, and up to 1.1 and 1.7 too low (MgO), and seven faces' affinities 0.3 and 0.4 eV off on average, and up to 0.9 and 1.2; the surface energy is untested."}, "notes": ["The cut leaves half of one plane on each side, and a face that ends in a whole plane can have very different values.", "The cut breaks 12.4 Cd–S (2.54 Å) bonds per nm², for the two new faces together.", "The slab is bare and stoichiometric. A learned potential (PET-OMat) chose its cut and starting positions, from which r²SCAN relaxed it, with its middle held. A reconstruction may have been missed.", "The remaining notes are on the crystal's structure and ground state.", "r²SCAN puts Cu's and Ag's filled d levels too high, so such a compound's gap is typically 0.6 to 1.1 eV too narrow, and can close."], "caution": "Some of these results are doubtful; see the notes after them.", "structure": {"cell": {"a": 5.68, "c": 11.516}, "sites": [["Cu", "2a", 0, 0, 0], ["Cd", "4d", 0, 0.5, 0.25], ["In", "2b", 0, 0, 0.5], ["S", "8i", 0.2372, 0.2372, 0.1152]], "relaxed_in": "r²SCAN", "starting_structure": "a calculated one, made by putting other elements into a structure from the Materials Project or the Crystallography Open Database and relaxing it with the learned potential PET-OMat", "slab": {"atoms": 32, "thickness_A": 23.0, "surface_cell": {"a": 5.68, "b": 5.68, "gamma": 90.0}}}, "values": {"surface_energy_J_per_m2": 0.69, "ionisation_energy_eV": 4.74, "electron_affinity_eV": 4.14, "ionisation_energy_hse06_eV": 5.38, "electron_affinity_hse06_eV": 3.92, "gap_at_face_eV": 0.6, "tensile_surface_stress_averaged_over_directions_N_per_m": 0.0, "outer_atoms_move_out_from_slab_middle_A": {"Cd": -1.16}}, "ground_state": {"method": "r²SCAN", "program": "dft", "energy_above_hull_meV_per_atom": 11, "magnetic_order": "none"}, "notes_on_the_results": {"notes": ["Relaxing moves Cd atoms by up to 1.2 Å, so the values are of a face that has rearranged, and may no longer end as it was cut."]}, "run_times": {"this_property": ["The learned potential PET-OMat, first guess at the structure, which DFT may not use (8 atoms): 11 s on 4 vCPUs (AMD EPYC).", "The learned potential PET-OMat, screening and relaxations of candidate slabs, 3 runs (at most 128 atoms): from 53 s (1 face) to 4.1 min (13 faces) on 16 vCPUs (AMD EPYC), summing to 6.0 min.", "r²SCAN single point, 6 runs (cell with vacuum): from 19 s (32 atoms, 25 k-points) to 51 s (64 atoms, 15 k-points) on 16 vCPUs (AMD EPYC), summing to 3.2 min.", "r²SCAN single point, 7 runs: from 17 s (8 atoms, 144 k-points) to 40 s (24 atoms, 25 k-points, cell with vacuum) on 4 vCPUs (AMD EPYC), summing to 3.2 min.", "r²SCAN relaxation in a fixed cell, 6 runs (cell with vacuum): from 18 s (24 atoms, 16 k-points, 4 steps) to 70 s (64 atoms, 8 k-points, 4 steps) on 16 vCPUs (AMD EPYC), summing to 3.6 min.", "r²SCAN single point with band energies, 3 runs (cell with vacuum): from 39 s (32 atoms, 25 k-points, bands at 28 k-points) to 2.0 min (64 atoms, 15 k-points, bands at 18 k-points) on 16 vCPUs (AMD EPYC), summing to 3.5 min.", "r²SCAN single point with band energies, 2 runs (8 atoms, bands at 1 k-point): 6 s (5×5×5 k-mesh) and 8 s (75 k-points) on 4 vCPUs (AMD EPYC).", "HSE06 single point (8 atoms, 75 k-points): 9 s on 16 vCPUs (AMD EPYC).", "HSE06 single point, 2 runs (24 atoms, 9 k-points, cell with vacuum): 4.0 to 8.4 min each on 16 vCPUs (AMD EPYC).", "HSE06 single point, unfinished (48 atoms, 6 k-points, cell with vacuum): 5.0 h on 16 vCPUs (AMD EPYC).", "Together these used 88 vCPU-hours.", "These runs were for 3 cuts of its faces together."]}}